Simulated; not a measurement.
{"formula": "MgCu6Ge2", "space_group": "P4/mmm", "property": "optical response and colour of a metal", "method": {"name": "r²SCAN", "program": "dft", "known_error": "In our tests on 21 metals, its reflectance near 633 nm missed the measured one by 4 percentage points in the median, but by 19 to 28 in copper, TiN and AuAl₂, and in an earlier test by 38 in VN."}, "notes": ["The spectrum is that of independent particles, without local fields or spin–orbit coupling. The free electrons' damping isn't calculated, but taken as 0.1 eV. The transitions between bands are smeared by 0.1 eV, and their lifetimes, which would smooth peaks and dips, are left out.", "A reflectance is a flat surface's at normal incidence, and the colour is that of its mirror reflection in daylight. They and ε are means over polarisations. The film is free-standing and has that mean ε, and the sunlight is AM1.5G. The sphere is far smaller than the wavelength, and a value for a range is a mean over photon energy. The dip is the lowest clear local minimum from 390 to 750 nm, and its place is only rough.", "r²SCAN puts the filled d bands of Cu too high, so any transitions from them begin too low, in a true metal by some tenths of an eV.", "The lowest plasmon is taken as the first energy at which ε₁ rises through zero with an ε₂ under 2, or under 5 if that zero is sharp. The strongest peak of energy loss can lie far higher. Over 8 eV ε₁ often grazes zero, so the plasmon can be many eV wide, and another zero could have counted. Its energy hasn't been tested against measurement."], "structure": {"cell": {"a": 3.978, "c": 8.03}, "sites": [["Mg", "1a", 0, 0, 0], ["Cu", "1b", 0, 0, 0.5], ["Cu", "1d", 0.5, 0.5, 0.5], ["Cu", "4i", 0, 0.5, 0.3135], ["Ge", "2h", 0.5, 0.5, 0.1502]], "relaxed_in": "r²SCAN", "starting_structure": "a calculated one from the Alexandria database"}, "values": {"unscreened_plasma_energy_of_free_electrons_eV": 6.62, "least_unscreened_plasma_energy_over_polarisations_eV": 6.08, "polarisation_of_plasmon_and_onset": "across c", "lowest_plasmon_eV": 15.04, "interband_onset_eV": null, "reflectance_percent": {"450 nm": 56, "550 nm": 57, "633 nm": 59, "650 nm": 60}, "permittivity_at_633_nm": {"ε1": -7.0, "ε2": 13}, "dip_in_reflectance": {"wavelength_nm": 440, "reflectance_percent": 54}, "interband_ε2": {"0.5 eV": 39, "0.75 eV": 35, "1 eV": 36, "1.25 eV": 26, "1.5 eV": 19, "2 eV": 13, "3 eV": 14, "5 eV": 6.6}, "plasmonic_quality_−ε1/ε2_at_633_nm": 0.54, "colour_CIELAB": {"L*": 80, "a*": 1, "b*": 1, "C*": 1}, "sunlight_absorbed_by_an_opaque_piece_percent": 31, "daylight_through_a_10_nm_film_percent": 28, "width_of_hyperbolic_range_eV": 0.0, "absorption_of_a_small_sphere_in_water_um2_per_um3": {"400 to 700 nm": 17, "700 to 1350 nm": 4.9}, "mean_interband_ε2_from_800_to_2500_nm": 31}, "ground_state": {"method": "r²SCAN", "program": "dft", "energy_above_hull_meV_per_atom": 100, "magnetic_order": "none"}, "notes_on_the_results": {"notes": ["The free electrons' plasma energy is 6.62 eV (6.9 across c and 6.1 along c). The plasmon is given for light polarised across c, where the crystal conducts best. With the transitions between bands, the lowest plasmon lies at 15.04 eV, where that polarisation's ε₁ rises through zero and ε₂, with the free electrons' part, is 0.84.", "For light polarised across c, the ε₂ of the transitions between bands is already over 1 at 0.3 eV, the lowest energy that is looked at, so no onset is given. A clear window, in which it stays under 1 just above the plasmon, is looked for only where the plasmon lies under 5 eV.", "At 633 nm, by axis, ε is −1.5 + 13i across c and −18 + 13i along c. Depending on the polarisation, it reflects 49% across c and 78% along c, a contrast of 29 points.", "The absorption of a small sphere of it in water has no strong, clear peak between 0.5 and 5 eV, but rises to 78 μm² per μm³ by 5 eV. The sphere's plasmon needs ε₁ near −3.5 and a small ε₂."]}, "run_times": {"this_property": ["r²SCAN single point with independent-particle optics (9 atoms, 486 k-points, 119 bands, k·p interpolation between the k-points): 2.2 min on 4 vCPUs (Intel Xeon)."]}}